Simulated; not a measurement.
{"formula": "CdTe", "space_group": "F-43m", "property": "relaxed structure and ground state", "method": {"name": "vdW-DF3-opt2", "program": "VASP 6.6.1", "in_general": "The crystal is relaxed with density functional theory in VASP, a plane-wave PAW code, using vdW-DF3-opt2, a nonlocal van der Waals functional, with spin. DFT starts from a learned potential's guess (PET-MAD or PET-OMat) where that lies near the starting structure, and from the starting structure too where the guess goes far. A few collinear magnetic orders are tried wherever a moment survives, and the relaxation keeps the starting symmetry unless such an order lowers it. All this is at 0 K, for perfectly ordered crystals, without zero-point energy, spin–orbit coupling or a Hubbard U. VASP gives the energies, forces and stresses, and our own optimiser moves the atoms and the cell, with the stress corrected for the finite cutoff.", "caveats": ["Spin–orbit coupling, which is left out, may narrow or close this gap. In our tests on 257 tellurides, pooled over methods from PBE and r²SCAN to hybrids and G₀W₀, it took 0.2 eV off the gap in the median, and up to 0.6."]}, "values": {"volume_Å3_per_atom": 34.99, "density_g_per_cm3": 5.69, "formation_energy_eV_per_atom": -0.374, "band_gap_eV": 0.51, "least_direct_gap_eV": 0.51, "magnetic_order": "none"}, "structure": {"cell": {"a": 6.542}, "sites": [["Cd", "4a", 0, 0, 0], ["Te", "4c", 0.25, 0.25, 0.25]], "relaxed_in": "vdW-DF3-opt2", "starting_structure": "a measured one from the Crystallography Open Database", "before_relaxation": {"space_group": "F-43m", "cell": {"a": 6.48}, "sites": [["Cd", "4a", 0, 0, 0], ["Te", "4c", 0.25, 0.25, 0.25]]}}, "measured": ["Measured at an unlisted temperature: a = 6.480 Å (Wyckoff, Crystal Structures, volume 1, 1963; COD 9008840). The relaxed volume is 2.9% larger."], "notes_on_the_results": {"notes": ["Relaxed CdTe: space group F-43m, 2 atoms in the primitive cell, 34.99 Å³ per atom, 5.69 g/cm³", "Neighbours: Cd has 4 Te at 2.83 Å [CdTe₄ tetrahedron]. Te has 4 Cd at 2.83 Å.", "Formation energy: −0.374 eV per atom, from hcp Cd (space group P6_3/mmc) and trigonal Te (space group P3_121).", "Magnetism: no moments survive from a start with parallel spins.", "Band gap (vdW-DF3-opt2): 0.51 eV, direct, at Γ. Spin–orbit coupling, which is left out, may narrow or close this gap. In our tests on 257 tellurides, pooled over methods from PBE and r²SCAN to hybrids and G₀W₀, it took 0.2 eV off the gap in the median, and up to 0.6."]}, "run_times": {"this_calculation": ["VASP, vdW-DF3-opt2 single point, 2 runs (2 atoms): 16 s (864 k-points) and 18 s (4×4×4 k-mesh, spin-polarised, light settings) on 16 vCPUs (AMD EPYC).", "The learned potential PET-OMat, finite-difference Hessian to precondition DFT's relaxation, 2 runs (2 atoms): 6 s each on 4 vCPUs (AMD EPYC).", "VASP, vdW-DF3-opt2 relaxation, 2 runs (2 atoms, 3 steps): 27 s (5×5×5 k-mesh) and 32 s (7×7×7 k-mesh) on 16 vCPUs (AMD EPYC).", "VASP, vdW-DF3-opt2 single point with band energies (2 atoms, 7×7×7 k-mesh, bands at 74 k-points): 4.6 min on 16 vCPUs (AMD EPYC).", "Together these used 99 vCPU-minutes."]}}